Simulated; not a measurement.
{"series": "Exchange of hydroxide, oxide or water for NH₂OH, to give M(IV) with 1 × hydroxylamine, at a net charge of +2", "what_changes": "the element M", "about": "These values are gathered from the members' own records, and the series may have further members that aren't given here. A pair of members is compared in the methods that have both. The methods disagree on it if two put it in opposite orders, each by more than any stated margin, and it's otherwise too close to tell if one is within that margin. Signs are counted likewise. A percentage is null where the mean size is within the margin. Agreement between methods doesn't show that they're right.", "quantities": [{"quantity": "log₁₀ K of exchange, with 12 outer waters", "methods_and_checks": ["Single points in def2-TZVPD and SMD water, with any CCSD(T) in a local approximation (DLPNO) and near its basis limit, on B3LYP-D4's structures and vibrations of the lowest forms that a learned potential proposed, at 25 °C. Any CCSD(T) has ωB97M-V's outer waters. All methods share their arrangements, which scatter by about 6 kJ/mol a solute, so small differences between members may be chance. We found too few measured constants of this sort to check it. As a rough guide, this is the check of our binding constants. Against 553 binding constants that were measured, or follow from measured constants, ωB97M-V's values with 12 outer waters were 2.5 powers of ten off on average (50% of their mean size), with a mean error of +1.8.", {"for": ["Ti"], "about": "The local approximation can err more for a metal's oxo ions than for other species. On seven such reactions it was within 0.04 eV of canonical CCSD(T) for four, and off by 1.0, 2.2 and 2.3 powers of ten for the rest, the last being for HMnO₄'s pKa with no outer waters, which it puts at −2.0 against the canonical −4.3 (about 50% off)."}], "members": [{"member": "Ti", "note": "[TiO(H₂O)₅]²⁺ + NH₂OH ⇌ [Ti(NH₂O)(OH)(H₂O)₄]²⁺ + H₂O. Its record lists a doubt.", "ωB97M-V": 6.4, "PBE0-D3(BJ)": 6.7, "r²SCAN-D4": 8.6}, {"member": "Zr", "note": "[Zr(OH)₂(H₂O)₆]²⁺ + NH₂OH ⇌ [Zr(NH₂O)(OH)(H₂O)₅]²⁺ + 2 H₂O.", "ωB97M-V": 5.6, "PBE0-D3(BJ)": 9.0, "r²SCAN-D4": 7.2, "CCSD(T)": 7.1}, {"member": "Hf", "note": "[Hf(OH)₂(H₂O)₆]²⁺ + NH₂OH ⇌ [Hf(NH₂O)(OH)(H₂O)₅]²⁺ + 2 H₂O.", "ωB97M-V": 4.4, "PBE0-D3(BJ)": 6.8, "r²SCAN-D4": 5.2, "CCSD(T)": 6.2}]}, {"quantity": "log₁₀ K of exchange, with no outer waters", "methods_and_checks": ["Single points in def2-TZVPD and SMD water, with any CCSD(T) in a local approximation (DLPNO) and near its basis limit, on B3LYP-D4's structures and vibrations of the lowest forms that a learned potential proposed, at 25 °C. Each species' form was chosen by ωB97M-V, allowing for outer waters, and so needn't be its lowest without them, or in another method. We found too few measured constants of this sort to check it. As a rough guide, this is the check of our binding constants. Against 553 binding constants that were measured, or follow from measured constants, ωB97M-V's values with no outer waters were 9.3 powers of ten off on average (185% of their mean size), with a mean error of +9.3.", {"for": ["Ti"], "about": "The local approximation can err more for a metal's oxo ions than for other species. On seven such reactions it was within 0.04 eV of canonical CCSD(T) for four, and off by 1.0, 2.2 and 2.3 powers of ten for the rest, the last being for HMnO₄'s pKa with no outer waters, which it puts at −2.0 against the canonical −4.3 (about 50% off)."}], "members": [{"member": "Ti", "note": "[TiO(H₂O)₅]²⁺ + NH₂OH ⇌ [Ti(NH₂O)(OH)(H₂O)₄]²⁺ + H₂O. Its record lists a doubt.", "ωB97M-V": 7.9, "PBE0-D3(BJ)": 9.7, "r²SCAN-D4": 11.6, "LC-ωPBE-D3(BJ)": 7.9}, {"member": "Zr", "note": "[Zr(OH)₂(H₂O)₆]²⁺ + NH₂OH ⇌ [Zr(NH₂O)(OH)(H₂O)₅]²⁺ + 2 H₂O.", "ωB97M-V": 7.3, "PBE0-D3(BJ)": 9.3, "r²SCAN-D4": 8.3, "LC-ωPBE-D3(BJ)": 9.0, "CCSD(T)": 8.8}, {"member": "Hf", "note": "[Hf(OH)₂(H₂O)₆]²⁺ + NH₂OH ⇌ [Hf(NH₂O)(OH)(H₂O)₅]²⁺ + 2 H₂O.", "ωB97M-V": 6.1, "PBE0-D3(BJ)": 7.9, "r²SCAN-D4": 7.0, "LC-ωPBE-D3(BJ)": 7.6, "CCSD(T)": 8.0}]}, {"quantity": "the product's shortest bond from the centre to that ligand, in Å", "methods_and_checks": ["B3LYP-D4 in C-PCM water, with no outer waters. Each species' form was chosen by ωB97M-V, allowing for outer waters, and so needn't be its lowest without them, or in another method."], "members": [{"member": "Ti", "note": "In [Ti(NH₂O)(OH)(H₂O)₄]²⁺.", "B3LYP-D4": 1.884}, {"member": "Zr", "note": "In [Zr(NH₂O)(OH)(H₂O)₅]²⁺.", "B3LYP-D4": 2.051}, {"member": "Hf", "note": "In [Hf(NH₂O)(OH)(H₂O)₅]²⁺.", "B3LYP-D4": 2.054}]}]}